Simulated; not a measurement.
{"formula": "Y4BiTe2Se", "space_group": "P2/m", "property": "plasma frequency and Fermi velocity", "method": {"name": "r²SCAN+rVV10", "program": "The DFT code and BoltzTraP2 26.3.1", "known_error": "In our tests on 28 metals, its plasma frequencies missed the measured ones by 13% in the median and were mostly too high, most of all in the magnets Fe and FeSn, at 1.7 and 2.6 times the measured."}, "notes": ["BoltzTraP2 interpolated the bands from 1808 irreducible k-points. The sums over the Fermi surface are at 300 K, without spin–orbit coupling. The plasma frequency is Drude's, unscreened. All electrons are taken to have one mean free path λ, which isn't calculated. Correlations that make electrons heavier are left out."], "structure": {"cell": {"a": 7.46, "b": 4.283, "c": 7.489, "beta": 109.34}, "sites": [["Y", "2m", 0.2739, 0, 0.7734], ["Y", "2n", 0.2633, 0.5, 0.2367], ["Bi", "1a", 0, 0, 0], ["Te", "1f", 0, 0.5, 0.5], ["Te", "1g", 0.5, 0, 0.5], ["Se", "1e", 0.5, 0.5, 0]], "relaxed_in": "r²SCAN+rVV10", "starting_structure": "a calculated one from the Alexandria database"}, "values": {"plasma_frequency_eV": 3.41, "rms_fermi_velocity_1e5_m_per_s": 5.47, "resistivity_times_mean_free_path_1e-16_ohm_m2": 24.6, "lowest_plasma_frequency_eV": 2.99, "highest_plasma_frequency_eV": 3.63, "resistivity_times_mean_free_path_along_best_axis_1e-16_ohm_m2": 21.6, "resistivity_times_mean_free_path_along_worst_axis_1e-16_ohm_m2": 31.9}, "ground_state": {"method": "r²SCAN+rVV10", "program": "dft", "energy_above_hull_meV_per_atom": 46, "magnetic_order": "none"}, "notes_on_the_results": {"notes": ["The plasma frequency is 3.63 eV along b, 3.56 at 20° from c and 2.99 at 20° from the normal to the bc plane, with a root mean square of 3.41. On their own k-mesh, these sums have 0.42 states per eV and atom at the Fermi level.", "The resistivity times λ is 21.6 × 10⁻¹⁶ Ω m² along b, 22.4 at 14° from [10−1] and 31.9 at 14° from [101], with a harmonic mean of 24.6."]}, "run_times": {"this_property": ["r²SCAN+rVV10 single point with band energies, 7 runs (8 atoms, 224 k-points): from 14 s (bands at 100 k-points) to 36 s (bands at 1,808 k-points) on 16 vCPUs (AMD EPYC), summing to 2.3 min.", "BoltzTraP2, band interpolation and Boltzmann transport, 4 runs (8 atoms, 4 bands): from 3 s (100 irreducible k-points) to 13 s (1,808 irreducible k-points) on 4 vCPUs (AMD EPYC), summing to 23 s.", "Together these used 38 vCPU-minutes."]}}